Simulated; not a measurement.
{"material": "amorphous SiO₂/largely crystalline HfO₂ with an oxide layer of 75% Th and 25% Sr", "family": "dipole layers between amorphous silica and largely crystalline hafnia", "design": {"dopant": "Sr", "codopant": "Th", "share": 75}, "added_cations_1e14_per_cm2": {"Sr": 1.81, "Th": 5.44}, "method": "Learned potentials made this structure. NEP89 quenched the two films, and PET-MAD relaxed them, and then, with every mass set to 25 u, melted the middle of the stack at 5000 K, held it at 3200 K for 4.5 ps, cooled it to 1400 K in 9 ps and then to 100 K, and relaxed it. r²SCAN at 500 eV (PAW, Γ point, dipole correction) then relaxed it for up to 12 steps, towards 0.12 eV/Å. Atoms tagged 0 stayed where the potentials put them, and those tagged 2 moved as one body. The undoped stacks' and crystalline oxides' values were calculated beforehand in the DFT code, with the same PAW files. A threshold shift is the vacuum step of a blank, which is the same stack with a layer of HfO₂, less this stack's.", "check_against_measurements": "This method missed its check: for six elements, differences between mean shifts were 0.32 V off, where 0.25 was allowed and predicting no change gives 0.44. That supports a large change's direction, and not its size. The other quantities are unchecked. Measured with Sr alone, in other stacks: the most negative of five caps of unknown dose (Kirsch et al., Applied Physics Letters, 2008), whose shifts were 0.25 to 0.6 V in size (Sivasubramani et al., VLSI Symposium 2007). No measured shift was compared for Th.", "limits": "There is no silicon channel, gate metal or fixed charge, and the layer was put at the interface by hand. The potentials have no explicit long-range electrostatics. PET-MAD's energies favour large dipoles more than r²SCAN's do, so it probably exaggerates differences between layers. The slab's free faces can set its gap. The melt's height is fixed by an assumed volume for each oxide, which the added thickness mostly repeats.", "note": "This is one small glass. Its step scatters from glass to glass by 0.6 to 1.2 V, depending on the layer, so only the mean of many is a prediction. A state's shares are as the DFT code divides it among the atoms, and another division would give other shares.", "zero_of_the_shifts": "The blank only adds HfO₂ to HfO₂, which should shift nothing, yet its vacuum step lies 0.26 ± 0.05 V from that of the stack with no layer, for an unknown cause. So the zero of these shifts is unsure by about that much, and those from the blank were mostly more negative than the measured ones.", "threshold_shift_of_all_cells_V": {"mean": -0.555, "standard_error": 0.072, "cells": 128, "mean_from_the_stack_with_no_layer": -0.291}, "r2SCAN": {"vacuum_step_hafnia_less_silica_eV": -0.305, "slab_gap_eV": 4.2, "highest_filled_state_shares": {"Si": 0.01, "O": 0.94, "Hf": 0.01, "Sr": 0.01, "Th": 0.04}, "lowest_empty_state_shares": {"Si": 0.15, "O": 0.62, "Hf": 0.06, "Sr": 0.03, "Th": 0.12}, "threshold_shift_V": -0.656, "largest_force_left_eV_per_angstrom": 0.116, "dopants": {"Sr": {"effective_coordination_number": 4.79, "oxygen_bond_angstrom": 2.497, "share_of_its_oxygens_on_Si": 0.78, "share_of_its_oxygens_on_Hf": 0.22}, "Th": {"effective_coordination_number": 5.48, "oxygen_bond_angstrom": 2.334, "share_of_its_oxygens_on_Si": 0.34, "share_of_its_oxygens_on_Hf": 0.62}}, "Si_O_Si_bridges": 41, "oxygens_on_one_Si": 14, "O_O_bonds": 0}, "structure_from_the_learned_potentials": {"cell_angstrom": [10.5, 10.5, 30.0], "elements": "Si O Si O O Si Si O Si O O O O Si O Si O O O O Si O Si O O Si Si Si O O O O Si O O Si O O O Si O O O Si O Si O O O O O O O Si Si O O O O O O O Si Si Si O Si O O Si O O Hf Hf Hf Hf Hf O O O Hf Hf O Hf Hf O O O O O O Hf O O O O O O Hf Hf O Hf O O O O O O Hf O O O Hf O Hf O Hf Hf O O O O O Hf O Hf O O O O O Hf Hf O Hf Hf O O O O O O O O O Sr O O Sr O Th O O Th O O Th O O Th O O Th O Th O", "tags": "1111001010010000000001011110000101010010101000101011001100011111111100112221222221112211211212121111121211121212221211212212121212211221211121221111111111111111111111", "positions_angstrom": [[7.113, 4.763, 9.282], [3.008, 5.123, 17.174], [6.55, 3.664, 13.495], [8.959, 6.168, 12.315], [0.617, 8.298, 5.939], [5.634, 7.336, 8.619], [4.725, 4.101, 11.198], [6.863, 6.361, 9.069], [9.017, 9.998, 11.238], [8.092, 10.269, 8.015], [0.619, 5.64, 6.074], [4.775, 7.749, 9.955], [3.835, 1.949, 5.448], [0.667, 4.243, 6.904], [4.625, 6.351, 7.793], [8.202, 0.136, 6.42], [4.425, 3.103, 7.69], [7.179, 9.641, 5.608], [0.771, 4.534, 8.503], [8.822, 2.155, 8.649], [4.677, 1.736, 8.528], [5.763, 4.069, 9.936], [8.435, 2.931, 7.282], [2.433, 9.764, 10.219], [5.293, 3.261, 12.45], [3.742, 6.861, 10.959], [2.615, 2.059, 10.657], [1.352, 7.004, 6.534], [7.817, 1.752, 6.297], [5.42, 7.312, 5.447], [9.778, 3.491, 6.582], [10.408, 10.441, 10.531], [3.579, 0.453, 6.091], [3.115, 3.625, 11.0], [2.006, 3.444, 6.472], [4.013, 8.426, 13.668], [9.753, 10.49, 5.94], [1.272, 7.04, 8.168], [3.452, 7.873, 12.177], [5.799, 8.831, 6.013], [2.208, 1.527, 12.126], [2.869, 7.014, 5.986], [6.162, 5.027, 14.232], [7.788, 0.97, 9.063], [6.238, 1.427, 8.852], [0.658, 9.84, 6.436], [8.398, 4.568, 10.232], [2.009, 0.063, 5.882], [10.482, 6.475, 10.326], [0.725, 9.852, 8.045], [7.804, 0.381, 10.566], [7.604, 4.351, 16.532], [3.978, 0.544, 7.669], [3.627, 3.347, 6.294], [9.819, 7.318, 11.563], [1.574, 1.627, 9.483], [5.976, 8.555, 7.606], [4.214, 4.76, 5.695], [7.401, 4.099, 7.805], [10.452, 3.994, 12.026], [9.104, 10.34, 12.803], [4.1, 1.626, 10.046], [8.971, 4.619, 11.782], [1.129, 5.964, 9.333], [3.414, 3.529, 17.033], [4.596, 5.656, 11.602], [1.21, 10.464, 9.507], [8.746, 8.422, 10.96], [4.566, 9.791, 5.53], [4.319, 6.324, 6.19], [6.809, 2.376, 14.438], [2.524, 6.153, 10.177], [6.837, 4.359, 23.021], [9.424, 2.606, 24.12], [4.174, 9.608, 24.113], [8.816, 5.153, 17.817], [9.427, 9.605, 24.117], [8.278, 0.859, 24.545], [5.428, 6.106, 22.537], [2.706, 6.108, 22.732], [1.59, 4.359, 23.024], [5.221, 9.731, 20.414], [1.252, 4.269, 20.958], [10.142, 9.72, 20.391], [9.424, 6.104, 24.119], [5.468, 4.361, 24.496], [6.552, 0.808, 20.8], [1.794, 7.742, 17.047], [0.218, 7.86, 24.486], [1.199, 0.839, 20.895], [9.743, 6.812, 16.976], [1.591, 7.859, 23.016], [2.849, 9.491, 14.15], [8.276, 4.359, 24.548], [0.855, 2.071, 18.717], [0.217, 4.354, 24.494], [1.3, 5.356, 14.588], [6.417, 8.26, 15.99], [0.217, 6.144, 20.468], [10.495, 8.714, 17.293], [9.148, 1.075, 20.262], [6.84, 7.853, 23.018], [0.49, 1.852, 14.278], [2.704, 2.61, 22.736], [9.016, 9.608, 18.502], [3.442, 2.683, 18.451], [2.509, 0.38, 17.142], [0.179, 2.601, 22.538], [7.7, 0.665, 18.841], [7.958, 6.104, 22.726], [4.166, 5.727, 19.828], [5.425, 2.616, 22.536], [6.841, 0.858, 23.018], [2.703, 9.609, 22.724], [1.18, 5.754, 16.536], [5.467, 0.86, 24.485], [2.406, 0.629, 19.11], [2.88, 7.098, 18.976], [8.278, 7.851, 24.545], [9.46, 4.432, 19.662], [7.953, 2.61, 22.731], [3.027, 7.862, 24.543], [2.365, 2.97, 15.892], [4.174, 2.61, 24.122], [6.344, 8.006, 20.861], [1.588, 0.858, 23.018], [10.473, 9.912, 15.708], [3.027, 0.857, 24.544], [0.345, 8.146, 12.485], [0.176, 9.61, 22.532], [5.468, 7.859, 24.489], [6.657, 2.489, 16.456], [6.035, 6.17, 20.162], [3.027, 4.362, 24.553], [4.176, 6.109, 24.122], [0.026, 2.738, 20.407], [5.426, 9.604, 22.529], [5.796, 0.643, 16.234], [3.559, 9.17, 19.261], [0.968, 9.588, 18.921], [0.183, 6.104, 22.539], [3.953, 0.907, 20.424], [0.218, 0.853, 24.492], [7.95, 9.606, 22.736], [4.534, 7.348, 17.745], [7.273, 10.072, 14.532], [4.952, 3.643, 16.516], [6.113, 9.899, 18.638], [4.688, 9.972, 11.066], [10.428, 4.162, 16.886], [0.9, 10.137, 13.385], [1.143, 6.01, 18.736], [6.597, 4.396, 20.894], [0.392, 1.78, 16.542], [4.167, 7.361, 14.847], [5.324, 9.298, 13.286], [1.598, 3.59, 13.453], [7.078, 6.057, 18.473], [6.497, 2.352, 18.573], [5.061, 2.838, 20.18], [9.584, 7.785, 20.438], [8.487, 1.542, 17.087], [5.748, 6.159, 16.139], [7.884, 3.778, 12.596], [4.544, 9.42, 16.806], [1.775, 7.496, 20.786]]}, "structure_after_r2SCAN": {"cell_angstrom": [10.5, 10.5, 30.0], "elements": "Si O Si O O Si Si O Si O O O O Si O Si O O O O Si O Si O O Si Si Si O O O O Si O O Si O O O Si O O O Si O Si O O O O O O O Si Si O O O O O O O Si Si Si O Si O O Si O O Hf Hf Hf Hf Hf O O O Hf Hf O Hf Hf O O O O O O Hf O O O O O O Hf Hf O Hf O O O O O O Hf O O O Hf O Hf O Hf Hf O O O O O Hf O Hf O O O O O Hf Hf O Hf Hf O O O O O O O O O Sr O O Sr O Th O O Th O O Th O O Th O O Th O Th O", "tags": "1111001010010000000001011110000101010010101000101011001100011111111100112221222221112211211212121111121211121212221211212212121212211221211121221111111111111111111111", "positions_angstrom": [[7.065, 4.752, 9.271], [2.785, 4.956, 17.047], [6.47, 3.479, 13.401], [8.895, 6.021, 12.28], [0.617, 8.298, 5.939], [5.634, 7.336, 8.619], [4.657, 4.067, 11.134], [6.863, 6.361, 9.069], [8.976, 9.885, 11.212], [8.092, 10.269, 8.015], [0.619, 5.64, 6.074], [4.761, 7.733, 9.949], [3.835, 1.949, 5.448], [0.667, 4.243, 6.904], [4.625, 6.351, 7.793], [8.202, 0.136, 6.42], [4.425, 3.103, 7.69], [7.179, 9.641, 5.608], [0.771, 4.534, 8.503], [8.822, 2.155, 8.649], [4.677, 1.736, 8.528], [5.682, 4.078, 9.859], [8.435, 2.931, 7.282], [2.441, 9.689, 10.173], [5.25, 3.137, 12.299], [3.715, 6.824, 10.913], [2.594, 2.003, 10.634], [1.352, 7.004, 6.534], [7.817, 1.752, 6.297], [5.42, 7.312, 5.447], [9.778, 3.491, 6.582], [10.412, 10.31, 10.564], [3.579, 0.453, 6.091], [3.052, 3.585, 10.927], [2.006, 3.444, 6.472], [3.939, 8.275, 13.605], [9.753, 10.49, 5.94], [1.272, 7.04, 8.168], [3.338, 7.825, 12.108], [5.799, 8.831, 6.013], [2.267, 1.407, 12.09], [2.869, 7.014, 5.986], [6.049, 4.839, 14.114], [7.788, 0.97, 9.063], [6.238, 1.427, 8.852], [0.658, 9.84, 6.436], [8.316, 4.477, 10.23], [2.009, 0.063, 5.882], [10.431, 6.404, 10.29], [0.725, 9.852, 8.045], [7.812, 0.326, 10.539], [7.437, 4.088, 16.391], [3.978, 0.544, 7.669], [3.627, 3.347, 6.294], [9.731, 7.192, 11.537], [1.522, 1.563, 9.498], [5.976, 8.555, 7.606], [4.214, 4.76, 5.695], [7.401, 4.099, 7.805], [10.399, 3.839, 11.93], [9.034, 10.178, 12.781], [4.077, 1.593, 10.022], [8.918, 4.466, 11.763], [1.108, 5.95, 9.319], [3.224, 3.375, 16.909], [4.557, 5.616, 11.572], [1.198, 10.401, 9.522], [8.688, 8.314, 10.913], [4.566, 9.791, 5.53], [4.319, 6.324, 6.19], [6.631, 2.157, 14.309], [2.509, 6.107, 10.135], [6.533, 4.04, 22.863], [9.12, 2.287, 23.962], [3.87, 9.289, 23.955], [8.621, 4.909, 17.667], [9.122, 9.287, 23.959], [7.973, 0.54, 24.387], [5.124, 5.788, 22.379], [2.402, 5.789, 22.574], [1.286, 4.04, 22.866], [4.945, 9.431, 20.26], [0.955, 3.952, 20.8], [9.835, 9.385, 20.249], [9.119, 5.786, 23.961], [5.164, 4.043, 24.338], [6.26, 0.501, 20.644], [1.554, 7.502, 16.883], [-0.086, 7.542, 24.328], [0.886, 0.505, 20.752], [9.512, 6.569, 16.779], [1.286, 7.54, 22.858], [2.826, 9.352, 14.165], [7.972, 4.04, 24.39], [0.595, 1.778, 18.601], [-0.087, 4.035, 24.336], [1.142, 5.224, 14.43], [6.228, 8.078, 15.901], [-0.013, 5.838, 20.31], [10.248, 8.455, 17.131], [8.853, 0.757, 20.093], [6.535, 7.535, 22.86], [0.394, 1.626, 14.162], [2.399, 2.292, 22.578], [8.748, 9.306, 18.316], [3.224, 2.531, 18.302], [2.199, 0.15, 17.036], [-0.125, 2.282, 22.38], [7.432, 0.366, 18.657], [7.654, 5.786, 22.568], [3.952, 5.482, 19.638], [5.12, 2.298, 22.378], [6.536, 0.54, 22.86], [2.399, 9.29, 22.566], [0.95, 5.545, 16.368], [5.162, 0.541, 24.327], [2.09, 0.258, 19.012], [2.648, 6.813, 18.785], [7.973, 7.533, 24.387], [9.201, 4.113, 19.48], [7.649, 2.292, 22.573], [2.723, 7.544, 24.385], [2.202, 2.809, 15.747], [3.87, 2.291, 23.964], [6.07, 7.712, 20.706], [1.284, 0.54, 22.86], [10.258, 9.68, 15.56], [2.723, 0.538, 24.386], [0.263, 7.975, 12.482], [-0.128, 9.291, 22.374], [5.164, 7.54, 24.331], [6.435, 2.273, 16.332], [5.814, 5.879, 20.007], [2.722, 4.043, 24.395], [3.871, 5.79, 23.964], [-0.287, 2.429, 20.263], [5.122, 9.286, 22.371], [5.592, 0.436, 16.12], [3.271, 8.865, 19.13], [0.686, 9.232, 18.808], [-0.121, 5.785, 22.381], [3.66, 0.603, 20.256], [-0.087, 0.535, 24.334], [7.646, 9.287, 22.578], [4.3, 7.132, 17.561], [7.22, 9.876, 14.569], [4.761, 3.483, 16.382], [5.83, 9.626, 18.491], [4.626, 9.965, 11.131], [10.228, 3.917, 16.699], [0.815, 9.953, 13.364], [0.874, 5.744, 18.556], [6.32, 4.092, 20.733], [0.167, 1.585, 16.432], [4.036, 7.12, 14.695], [5.272, 9.116, 13.249], [1.52, 3.411, 13.409], [6.868, 5.781, 18.32], [6.287, 2.087, 18.426], [4.806, 2.511, 20.029], [9.298, 7.451, 20.266], [8.264, 1.251, 16.91], [5.596, 5.965, 16.028], [7.864, 3.598, 12.593], [4.304, 9.202, 16.648], [1.511, 7.174, 20.633]]}, "run_times": ["melt and quench of 2 cells with the learned potential PET-MAD, 64 runs (166 atoms): 2,112 to 5,669 s each on 4 vCPUs (AMD EPYC, Intel Xeon).", "r²SCAN relaxation, 128 runs (166 atoms): 172 to 1,540 s each on 16 vCPUs (AMD EPYC, Intel Xeon).", "HSE06 single point, 4 runs (166 atoms): 456 to 964 s each on 16 vCPUs (AMD EPYC, Intel Xeon)."]}